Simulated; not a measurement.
{"formula": "SrAuIn4", "space_group": "Pmma", "property": "Mössbauer parameters", "of": {"nucleus": "197Au"}, "method": {"name": "r²SCAN", "program": "dft", "known_error": "Those of linear gold(I) were 11 to 38% too small, and those of square-planar gold(III) up to 1.9 mm/s off, most of all where the measured one is near zero."}, "notes": ["Spin–orbit coupling is left out, which can move the gradients at and beside Au and In. In our tests it moved some heavy elements' by next to nothing, and Bi's in Bi₂Se₃ by over half.", "The line was fitted to shifts from −1.47 to +2.45 mm/s, so one outside that range may be further off."], "values": {"sites": {"Au": {"isomer_shift_mm_per_s": null, "quadrupole_splitting_mm_per_s": 1.96, "Vzz_1e21_V_per_m2": 17.5, "asymmetry": 0.59, "Vzz_axis": "along c (towards a neighbouring Sr)"}}}, "structure": {"cell": {"a": 8.138, "b": 4.633, "c": 8.369}, "sites": [["Sr", "2e", 0.25, 0, 0.3784], ["Au", "2e", 0.25, 0, 0.7542], ["In", "2a", 0, 0, 0], ["In", "2f", 0.25, 0.5, 0.0687], ["In", "4j", 0.0584, 0.5, 0.6862]], "relaxed_in": "r²SCAN", "starting_structure": "a calculated one from the Alexandria database"}, "ground_state": {"method": "r²SCAN", "program": "dft", "energy_above_hull_meV_per_atom": 91, "magnetic_order": "none"}, "notes_on_the_results": {"notes": ["The parameters are for atoms at rest. Velocities are for the γ ray of 77.3 keV. The splitting has the sign of eQVzz, for the ground level's tabulated quadrupole moment Q of +547 mb (Stone, IAEA, INDC(NDS)-0833, 2021).", "At Au the isomer shift comes out as +3.69 mm/s.", "By Löwdin's projections in the DFT code, Au's d orbitals hold 9.62 electrons, and dxy + dx²−y² − (dxz + dyz)/2 − dz² is −0.04, with z along the axis of Vzz. These counts move charge from anions to cations, so they compare only between sites with like neighbours, and to about 0.03 electron. A positive imbalance makes Vzz more positive, but uneven p orbitals, which aren't counted, often outweigh it.", "The isomer shift is against a source in Pt, from the density at the nucleus by a straight line that is fitted to the measured shifts of 12 sites. It misses those by nearly a fifth of their range, so the shift isn't given as a value.", "The remaining notes are on the crystal's structure and ground state.", "Another structure of this formula, one from Alexandria in space group Cmcm, lies 79 meV per atom below the crystal."]}, "run_times": {"this_property": ["r²SCAN single point with electric field gradients (12 atoms, 600 k-points): 1.9 min on 4 vCPUs (Intel Xeon).", "r²SCAN single point with electric field gradients on a coarser k-mesh as a check (12 atoms, 270 k-points): 67 s on 4 vCPUs (Intel Xeon).", "r²SCAN single point (12 atoms, 270 k-points): 60 s on 4 vCPUs (Intel Xeon).", "Together these used 16 vCPU-minutes."]}}